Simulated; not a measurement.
{"formula": "Ca4Bi3", "space_group": "I-43d", "property": "electric field gradients and quadrupole couplings", "method": {"name": "r²SCAN+rVV10", "program": "dft", "known_error": "In our tests on 74 crystals, 83 quadrupole couplings of various elements lay typically 10% from the measured ones, and within 25% four times in five, though small ones can be far off."}, "notes": ["The gradients are for atoms at rest. Vzz is the tensor's principal value of largest size. A coupling is the size of eQVzz/h, for the isotope's tabulated quadrupole moment Q (Stone, IAEA, INDC(NDS)-0833, 2021, and for Bi arXiv:2503.19488). The gradients are calculated with harder PAW data than usual, which can change the gradients at elements other than Bi by about a tenth.", "Spin–orbit coupling is left out, which can move the gradients at and beside Bi. In our tests it moved some heavy elements' by next to nothing, and Bi's in Bi₂Se₃ by over half."], "caution": "Some of these results are doubtful; see the notes after them.", "structure": {"cell": {"a": 9.593}, "sites": [["Ca", "16c", 0.0745, 0.0745, 0.0745], ["Bi", "12a", 0.375, 0, 0.25]], "relaxed_in": "r²SCAN+rVV10", "starting_structure": "a calculated one, made by putting other elements into a structure from the Materials Project or the Crystallography Open Database and relaxing it with the learned potential PET-OMat"}, "values": {"sites": {"Ca": {"Vzz_1e21_V_per_m2": -0.51, "asymmetry": 0.0, "isotope": "43Ca", "quadrupole_coupling_size_MHz": 0.506, "highest_NQR_line_MHz": 0.109}, "Bi": {"Vzz_1e21_V_per_m2": 11.7, "asymmetry": 0.0, "Vzz_axis": "along ⟨100⟩", "isotope": "209Bi", "quadrupole_coupling_size_MHz": 119, "highest_NQR_line_MHz": 19.9}}}, "ground_state": {"method": "r²SCAN+rVV10", "program": "dft", "energy_above_hull_meV_per_atom": 0, "magnetic_order": "none"}, "notes_on_the_results": {"notes": ["Among the atoms of Bi, Vzz lies along 3 different directions.", "By Löwdin's projections, Bi's p orbital along the axis of Vzz holds 1.35 electrons, and the two across it 1.38 each on average. These counts move charge from anions to cations, so they compare only between sites with like neighbours, and to about 0.03 electron. In our tests an imbalance of under 0.2 electron followed the gradient poorly.", "At Ca, a coarser mesh of k-points may change the gradient by up to a quarter, or by 0.04 × 10²¹ V/m² where it is small.", "The remaining notes are on the crystal's structure and ground state.", "Spin–orbit coupling takes the ground state's density of states at the Fermi level from 0.71 to 0.42 per eV per atom. So large a change may come from a sharp peak, and is then unreliable."]}, "run_times": {"this_property": ["r²SCAN+rVV10 single point with electric field gradients (14 atoms, 8×8×8 k-mesh, 800 eV cutoff): 34 s on 16 vCPUs (AMD EPYC).", "r²SCAN+rVV10 single point with electric field gradients (14 atoms, 6×6×6 k-mesh, 800 eV cutoff): 99 s on 4 vCPUs (AMD EPYC).", "r²SCAN+rVV10 single point (14 atoms, 6×6×6 k-mesh): 66 s on 4 vCPUs (AMD EPYC).", "Together these used 20 vCPU-minutes."]}}